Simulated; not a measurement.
{"formula": "NiCu5Zn2", "space_group": "Pbam", "property": "Bader charges", "method": {"name": "r²SCAN, with Bader's analysis of the density", "program": "our DFT code", "known_error": "In our tests on over 100 crystals, our DFT code's and VASP's mean charges of an element differed by 0.01 e in the median, and by about 0.3 e at most, in perchlorates, where our DFT code's match a calculation with all the electrons."}, "notes": ["A Bader charge is not an oxidation state: in a salt it's usually smaller, and in an alloy it also counts how the atoms share the space.", "Our own script averages the atoms' charges, and gives any maximum of the density on a bond between two like atoms of a non-metal or metalloid to those atoms.", "Electrons between the atoms, as in an electride, count as an atom's unless the density has a maximum there."], "values": {"mean_charges_e": {"Ni": -0.18, "Cu": -0.07, "Zn": 0.25}, "mean_basin_volumes_Å3": {"Ni": 12.0, "Cu": 11.8, "Zn": 11.4}}, "structure": {"cell": {"a": 5.104, "b": 10.192, "c": 3.601}, "sites": [["Ni", "2a", 0, 0, 0], ["Cu", "2c", 0, 0.5, 0], ["Cu", "4g", 0.0102, 0.2504, 0], ["Cu", "4h", 0.2444, 0.626, 0.5], ["Zn", "4h", 0.2379, 0.8783, 0.5]], "relaxed_in": "r²SCAN", "starting_structure": "a calculated one from the Alexandria database"}, "ground_state": {"method": "r²SCAN", "program": "our DFT code", "energy_above_hull_meV_per_atom": 9, "magnetic_order": "none"}, "run_times": {"this_property": ["Our DFT code, r²SCAN single point with Bader charges (16 atoms, 480 k-points): 43 s on 16 vCPUs (Intel Xeon)."]}}